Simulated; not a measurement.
{"material": "YSi2", "space_group": "I4_1/amd (141)", "method": "Plane-wave PAW DFT in our DFT code, on a perfect, fully ordered crystal, which may really be disordered, or stable only at another pressure or temperature. The main method, r²SCAN, relaxed it at 0 K within its space group, and searched its primitive cell for a lower electronic or magnetic state. Its Fermi surface is in r²SCAN, PBEsol, LAK (the meta-GGA of Lebeda, Aschebrock and Kümmel), HSE06 and r²SCAN with spin–orbit coupling, all from that structure and any moments, with no further search. Spin–orbit coupling is left out unless it's named. The interpolated bands were cut into sheets at a row of energies, for a thermal mean at 295 K, and Chambers's formula was summed over the electrons' semiclassical orbits on them, without magnetic breakdown. Except in any section on phonons, the scattering isn't calculated. Every state is assumed to have either the same mean free path λ or the same relaxation time, whose size then cancels from the weak-field Hall coefficient. In r²SCAN with spin–orbit coupling the sheets are the program's coarser ones, since the run with the usual ones failed. The Hall tensors for assumed scattering in r²SCAN with spin–orbit coupling, at 295 K, and any bands' parts of them, come instead from further runs, in which our own code summed the weak-field limit of Chambers's formula over the sheets' triangles, with no orbits. Those sheets were cut at the usual accuracy, though in r²SCAN with spin–orbit coupling without the program's optional refinement.", "definitions": "The Hall tensor R is that of E = (R B) × J, and is negative for electrons. Its mean is a third of its trace. The Hall density is 1/|eR|, from that mean, and counts the carriers only for a single round pocket. ρλ is the resistivity times an equal path, and its mean is that of the mean conductivity. The Hall mobility is the size of the mean R over the mean resistivity, so in an anisotropic metal it mixes directions. It's left out where the anisotropy is extreme, or puts it above the mobility for every choice of axes. The ballistic conductance is per area of the named plane. x lies along a, y in the plane of a and b, and z at right angles to both.", "tests": "Our tests, as shares of a Hall tensor's largest component (or of 0.5e-10 m³/C, if that is more), for assumed scattering: in the main method, finer meshes and sheets moved about 4,000 metals' tensors at 0 K by a median 0.3%, about one in 100 by over 10%, and the worst by 56%. Our own sum over the triangles stands in for the orbits where the usual sheets failed, where ρλ differs over tenfold between directions, or where the tensors at 0 and 295 K lie very far apart. In PBEsol, VASP with BoltzTraP2 repeated 131 cells of up to 8 atoms within a median 2.5% for equal paths and 5% for equal times, though a tenth were over about 20% off, and the worst 73%. The finer settings moved the mean transverse magnetoresistance at 100 T nm by a median 0.3% of itself and up to 20%, where it's over 0.001%. HSE06's k-mesh is twice as coarse as the others', and neither it nor the phonons' meshes were tested.", "lab_check": "Our Hall coefficients missed their lab check, which was fixed beforehand for equal paths. In 15 nonmagnetic compounds at room temperature, two of them silicides and none an aluminide, the main method's differed from the measured ones by a median 59%, with one sign wrong, and 5 of 14 elements' signs were wrong too. For equal times the compounds' differed by 57%, with no sign wrong. With the phonons' own scattering they differed by 39%, with no sign wrong, in the 14 that gave a value. Most of the measurements are of films or were read off figures, and three doubtful ones were left out. Other studies of three of our worst misses, which we looked for only afterwards, differ from those used by up to tenfold and lie nearer to ours, so these figures may overstate our errors up to twofold.", "series": ["The Si–Y system: Hall coefficients", "Crystals in I4_1/amd with 4 Si and 2 X in the primitive cell: Hall coefficients"], "doubts": ["Some of these results are doubtful; see the notes after them."], "with_the_phonons'_scattering": "Its phonons weren't calculated, so its stability is unchecked too.", "Hall_coefficient_at_295_K_for_assumed_scattering_1e-10_m3_C": {"r²SCAN": {"equal_mean_free_paths": {"field along a": -0.847, "field along c": -4.61, "mean": -2.1}, "equal_relaxation_times": {"field along a": -0.243, "field along c": -3.55, "mean": -1.34}}, "PBEsol": {"equal_mean_free_paths": {"field along a": -1.7, "field along c": -5.54, "mean": -2.98}, "equal_relaxation_times": {"field along a": -0.863, "field along c": -4.26, "mean": -1.99}}, "LAK": {"equal_mean_free_paths": {"field along a": 0.4, "field along c": -4.1, "mean": -1.1}, "equal_relaxation_times": {"field along a": 0.777, "field along c": -3.27, "mean": -0.571}}, "HSE06": {"equal_mean_free_paths": {"field along a": -0.481, "field along c": -5.15, "mean": -2.04}, "equal_relaxation_times": {"field along a": 0.205, "field along c": -3.84, "mean": -1.14}}, "r²SCAN with spin–orbit coupling": {"equal_mean_free_paths": {"field along a": -0.856, "field along c": -4.59, "mean": -2.1}, "equal_relaxation_times": {"field along a": -0.246, "field along c": -3.54, "mean": -1.34}}}, "its_mean_for_equal_paths": {"sign": "All 5 methods with a value have it negative, though they share that assumption.", "range_across_methods_1e-10_m3_C": 1.88, "as_percent_of_their_mean_size": 91.0}, "from_that_mean": {"r²SCAN": {"sign": "as of electrons", "Hall_density_1e22_per_cm3": 2.97, "Hall_density_per_atom": 0.569, "Hall_mobility_for_each_nm_of_path_cm2_V_s": 1.7}, "PBEsol": {"sign": "as of electrons", "Hall_density_1e22_per_cm3": 2.1, "Hall_density_per_atom": 0.402, "Hall_mobility_for_each_nm_of_path_cm2_V_s": 2.44}, "LAK": {"sign": "as of electrons", "Hall_density_1e22_per_cm3": 5.68, "Hall_density_per_atom": 1.09, "Hall_mobility_for_each_nm_of_path_cm2_V_s": 0.874}, "HSE06": {"sign": "as of electrons", "Hall_density_1e22_per_cm3": 3.06, "Hall_density_per_atom": 0.588, "Hall_mobility_for_each_nm_of_path_cm2_V_s": 1.62}, "r²SCAN with spin–orbit coupling": {"sign": "as of electrons", "Hall_density_1e22_per_cm3": 2.97, "Hall_density_per_atom": 0.57, "Hall_mobility_for_each_nm_of_path_cm2_V_s": 1.7}}, "by_band_in_r²SCAN_for_equal_paths": {"about": "The bands near the Fermi level, upwards in energy, but for those with next to no part. Two that a screw axis sticks together on a face of the zone count as one.", "bands": [{"percent_of_the_conductivity": 40.1, "part_of_the_mean_Hall_coefficient_1e-10_m3_C": 2.61}, {"percent_of_the_conductivity": 58.8, "part_of_the_mean_Hall_coefficient_1e-10_m3_C": -4.22}, {"percent_of_the_conductivity": 1.2, "part_of_the_mean_Hall_coefficient_1e-10_m3_C": -0.499}]}, "magnetoresistance": {"about": "The rise of the resistivity in a field, in % and to no finer than 0.001, for equal paths. It depends only on the field times the path. A mean is over fields and currents along x, y and z. These values have no lab check.", "transverse_mean": {"r²SCAN": {"100 T nm": 2.1, "1000 T nm": 66.0}, "PBEsol": {"100 T nm": 1.9, "1000 T nm": 66.0}, "LAK": {"100 T nm": 2.2, "1000 T nm": 62.0}, "HSE06": {"100 T nm": 2.2, "1000 T nm": 65.0}, "r²SCAN with spin–orbit coupling": {"100 T nm": 2.0, "1000 T nm": 65.0}}, "longitudinal_mean": {"r²SCAN": {"100 T nm": 1.4, "1000 T nm": 28.0}, "PBEsol": {"100 T nm": 1.3, "1000 T nm": 28.0}, "LAK": {"100 T nm": 1.5, "1000 T nm": 27.0}, "HSE06": {"100 T nm": 1.5, "1000 T nm": 28.0}, "r²SCAN with spin–orbit coupling": {"100 T nm": 1.3, "1000 T nm": 28.0}}, "in_r²SCAN_at_100_T_nm": {"field along x": {"current along x": 1.7, "current along y": 2.2, "current along z": 2.2}, "field along y": {"current along x": 2.2, "current along y": 1.7, "current along z": 2.2}, "field along z": {"current along x": 1.9, "current along y": 1.9, "current along z": 0.78}}}, "Fermi_surface": {"r²SCAN": {"rho_lambda_1e-16_ohm_m2": {"along a": 13.7, "along c": 10.3, "mean": 12.4}, "mean_speed_1e5_m_s": 7.87, "ballistic_conductance_1e15_S_m2": {"(001)": 0.652, "(100)": 0.543, "(110)": 0.573, "(101)": 0.557, "(111)": 0.58}}, "PBEsol": {"rho_lambda_1e-16_ohm_m2": {"along a": 13.3, "along c": 10.5, "mean": 12.2}, "mean_speed_1e5_m_s": 7.62, "ballistic_conductance_1e15_S_m2": {"(001)": 0.649, "(100)": 0.564, "(110)": 0.583, "(101)": 0.576, "(111)": 0.591}}, "LAK": {"rho_lambda_1e-16_ohm_m2": {"along a": 14.3, "along c": 10.2, "mean": 12.6}, "mean_speed_1e5_m_s": 7.79, "ballistic_conductance_1e15_S_m2": {"(001)": 0.653, "(100)": 0.524, "(110)": 0.558, "(101)": 0.54, "(111)": 0.565}}, "HSE06": {"rho_lambda_1e-16_ohm_m2": {"along a": 14.1, "along c": 10.4, "mean": 12.6}, "mean_speed_1e5_m_s": 8.58, "ballistic_conductance_1e15_S_m2": {"(001)": 0.644, "(100)": 0.53, "(110)": 0.561, "(101)": 0.546, "(111)": 0.569}}, "r²SCAN with spin–orbit coupling": {"rho_lambda_1e-16_ohm_m2": {"along a": 13.8, "along c": 10.3, "mean": 12.4}, "mean_speed_1e5_m_s": 7.84, "ballistic_conductance_1e15_S_m2": {"(001)": 0.651, "(100)": 0.542, "(110)": 0.571, "(101)": 0.556, "(111)": 0.579}}}, "at_0_K": {"Hall_coefficient_1e-10_m3_C": {"r²SCAN": {"equal_mean_free_paths": {"field along a": -1.17, "field along c": -4.34, "mean": -2.23}, "equal_relaxation_times": {"field along a": -0.405, "field along c": -3.46, "mean": -1.42}}}, "largest_change_of_a_component_with_finer_meshes_and_sheets_in_r²SCAN": {"equal_mean_free_paths": {"1e-10_m3_C": 0.004, "percent_of_the_largest_component": 0.1}, "equal_relaxation_times": {"1e-10_m3_C": 0.007, "percent_of_the_largest_component": 0.2}}}, "copper_calculated_likewise": {"Hall_coefficient_at_295_K_1e-10_m3_C": {"with_the_phonons'_scattering": {"r²SCAN": -0.399, "PBEsol": -0.389, "RPBE": -0.477}, "equal_mean_free_paths": {"r²SCAN": -0.357, "PBEsol": -0.358, "LAK": -0.35, "HSE06": -0.375}, "equal_relaxation_times": {"r²SCAN": -0.452, "PBEsol": -0.453, "LAK": -0.444, "HSE06": -0.472}}, "transverse_magnetoresistance_at_100_T_nm_percent": {"r²SCAN": 0.027, "PBEsol": 0.027, "LAK": 0.027, "HSE06": 0.028}}, "structure_in_r²SCAN": {"conventional_cell": {"lengths_A": [3.9862, 3.9862, 14.486], "angles_deg": [90.0, 90.0, 90.0]}, "primitive_vectors_A": [[-1.9931, 1.9931, 7.243], [1.9931, -1.9931, 7.243], [1.9931, 1.9931, -7.243]], "fractional_sites": [["Y", 0.75, 0.25, 0.5], ["Y", 0.0, 0.0, 0.0], ["Si", 0.4176, 0.4176, 0.0], ["Si", 0.1676, 0.6676, 0.5], ["Si", 0.3324, 0.8324, 0.5], ["Si", 0.5824, 0.5824, 0.0]]}, "notes_on_the_results": {"doubts": ["In HSE06 the program warned of a possible lower state, with a gap or unpaired spins, though true metals can get that warning too. None was searched for."]}, "run_times": ["r²SCAN relaxation of the crystal, with a search for lower electronic states, in our DFT code (6 atoms): 464 s on 32 vCPUs (AMD EPYC 9755).", "r²SCAN Fermi sheets at 295 K, with their orbits in a magnetic field, in our DFT code (6 atoms): 209 s on 16 vCPUs (AMD EPYC 9R45).", "r²SCAN Fermi sheets at 0 K, with their orbits in a magnetic field, in our DFT code, 2 runs (6 atoms): 16 to 92 s each on 16 vCPUs (AMD EPYC 9755, AMD EPYC 9R45).", "PBEsol Fermi sheets at 295 K, with their orbits in a magnetic field, in our DFT code (6 atoms): 139 s on 16 vCPUs (AMD EPYC 9R45).", "LAK Fermi sheets at 295 K, with their orbits in a magnetic field, in our DFT code (6 atoms): 466 s on 16 vCPUs (AMD EPYC 9755).", "HSE06 Fermi sheets at 295 K, with their orbits in a magnetic field, in our DFT code (6 atoms): 248 s on 16 vCPUs (AMD EPYC).", "r²SCAN with spin–orbit coupling Fermi sheets at 295 K, with their orbits in a magnetic field, in our DFT code, in which at least one calculation stopped for want of memory: 85 s on 16 vCPUs (AMD EPYC 9R45).", "r²SCAN with spin–orbit coupling Fermi sheets at 295 K, with their orbits in a magnetic field, in our DFT code (6 atoms): 46 s on 16 vCPUs (AMD EPYC).", "r²SCAN with spin–orbit coupling Fermi sheets at 295 K, for the sum over their triangles, in our DFT code (6 atoms): 154 s on 16 vCPUs (Intel Xeon)."]}